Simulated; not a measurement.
{"formula": "CsLuNiO3", "space_group": "Cmcm", "property": "orbital make-up of the electronic states", "method": {"name": "r²SCAN+U (U = 2.4 eV on Ni), with Löwdin's projections of the states", "program": "our DFT code", "known_error": "In our tests on eleven compounds of Cr to Ni, VASP's U, which acts on other orbitals than our DFT code's, gave the d states 1 to 9 points more of the valence edge, in one made the lowest empty state another band's, and moved the d states' centre up by up to 0.4 eV and the anion's p down by up to 0.6 in the five where those were compared, while another choice of orbitals often changes a share by 10 to 60% of itself."}, "notes": ["Our DFT code projects the states on free atoms' orbitals, made orthogonal by Löwdin's method, and our own script averages over energy, so counts and shares are approximate.", "A shell's centre is the mean energy of the middle 80% of its filled states, over all its element's atoms, and its marks are the means around their 10% and 90% points. Its count includes its share of the bonds, so a formally empty shell has one too.", "What a shell has below the lowest energy that is counted, as in the 2s bands of N, O and F, is left out, so its count can be short.", "Energies are from the valence-band top, and states are counted down to −12 eV, or −17 for Cs 5p. A shell may have gaps between its marks, so its centre is a mean and needn't be a level. Weight in a distant band can pull a mark far out, and the centre too.", "The U lowers the filled states of the shell that it acts on and raises the empty ones, so these figures depend on its size.", "The shares of the highest filled and the lowest empty state are means over any states that are degenerate with them. Those within 0.3 eV can differ, since a flatter band nearby can outweigh that state.", "The rest of the states lies in shells that aren't named, such as most elements' outer s, or in no orbital, as between the atoms. Most metals' empty p shells aren't projected on, so their neighbours' counts and shares take in part of that weight.", "The empty d shell of Cs isn't projected on, so the other atoms' shares take in part of that weight.", "The d shell of Lu is wide enough to take in part of the neighbours' states, so its weight in the filled states can be too high.", "r²SCAN puts Lu's filled 4f levels too high, so their centre is too shallow, and their share of the highest filled states can be too high.", "These states are calculated without spin–orbit coupling, which would split Cs 5p and Lu 4f.", "The remaining notes are on the crystal's structure and ground state.", "In our tests on oxides of divalent Mn or Ni, the gap in r²SCAN with a U was mostly too narrow, by up to 1.8 eV.", "r²SCAN+U can choose the wrong magnetic order, or give one to a crystal that really has none."], "caution": "The crystal's structure or ground state is in some doubt; see the notes after the results.", "structure": {"cell": {"a": 3.46, "b": 13.51, "c": 8.969}, "sites": [["Cs", "4c", 0, 0.2847, 0.25], ["Lu", "4a", 0, 0, 0], ["Ni", "4c", 0, 0.5619, 0.25], ["O", "4c", 0, 0.9812, 0.25], ["O", "8f", 0, 0.3983, 0.5445]], "relaxed_in": "r²SCAN+U (U = 2.4 eV on Ni)", "starting_structure": "a calculated one from the Open Quantum Materials Database"}, "values": {"filled_shells": {"Cs 5p": {"electrons_per_atom": 5.9, "centre_eV": -8.06, "lower_mark_eV": -9.0, "upper_mark_eV": -7.0}, "Lu 5d": {"electrons_per_atom": 1.3, "centre_eV": -3.07, "lower_mark_eV": -5.3, "upper_mark_eV": -1.3}, "Lu 4f": {"electrons_per_atom": 14.0, "centre_eV": -2.19, "lower_mark_eV": -2.6, "upper_mark_eV": -1.6}, "Ni 3d": {"electrons_per_atom": 8.2, "centre_eV": -3.56, "lower_mark_eV": -5.4, "upper_mark_eV": -0.9}, "O 2p": {"electrons_per_atom": 5.1, "centre_eV": -2.37, "lower_mark_eV": -4.6, "upper_mark_eV": -0.5}}, "shares_within_0.3_eV_of_the_valence_band_top_percent": {"O 2p": 70, "Ni 3d": 19, "Lu 4f": 7, "Lu 5d": 1, "the rest": 3}, "shares_within_0.3_eV_of_the_conduction_band_bottom_percent": {"Ni 3d": 83, "O 2p": 9, "Lu 5d": 2, "the rest": 5}, "shares_of_the_highest_filled_state_percent": {"O 2p": 68, "Ni 3d": 22, "Lu 4f": 8, "the rest": 2}, "shares_of_the_lowest_empty_state_percent": {"Ni 3d": 83, "O 2p": 6, "Lu 5d": 2, "the rest": 8}}, "ground_state": {"method": "r²SCAN+U", "program": "our DFT code", "energy_above_hull_meV_per_atom": 78, "magnetic_order": "antiferromagnetic"}, "notes_on_the_results": {"notes": ["The highest energy at which Cs 5p holds most of the states is −6.86 eV, and the next band begins 1.15 eV above that.", "The remaining notes are on the crystal's structure and ground state.", "The electrons with a U may settle in several states, and this is the lowest that a search found in this cell."]}, "run_times": {"this_property": ["Our DFT code, r²SCAN+U single point with density of states (24 atoms, 48 k-points, 504-point k-mesh for the density of states, spin-polarised): 3.2 min on 16 vCPUs (Intel Xeon)."]}}